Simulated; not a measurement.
{"title": "On AgCl(100), one Ag atom takes 2 py", "sort": "ligand addition", "process": "A model of a step in thermal atomic layer etching. Materials and reagents are varied systematically, so this pair needn't be a known or workable etch.", "surface": "AgCl(100). The reacting atom is one of the top Ag atoms, chosen for its low coordination. It starts with 4 Cl as neighbours, of which no Cl is terminal.", "notation": "Each energy is that of its equation's right side less the left, so it's negative where energy is released. What isn't in square brackets is a gas. py is pyridine.", "series": [{"series": "On chlorides, heavier halides and chlorinated surfaces, a metal atom takes 2 py", "what_changes": "the surface", "here": "AgCl(100)"}, {"series": "On AgCl(100), one Ag atom takes 2 of a neutral base", "what_changes": "the ligand", "here": "py"}, {"series": "On AgCl(100), one Ag atom takes one py after another", "what_changes": "their number", "here": 2}], "method": {"slab": "The slab was cut from the crystal, at r²SCAN+rVV10's lattice, as a stoichiometric and nonpolar one whose ending the learned potential PET-MAD chose. Both its sides were relaxed in r²SCAN+rVV10 before its lowest atoms were held. As it relaxed, its top layer sheared, which made the Ag–Cl bonds there very uneven. For this record DFT relaxed all but the 24 held atoms of the slab's 96 (Ag₄₈Cl₄₈), in a periodic cell of 14.02 by 14.02 Å at 67° (1.81 nm²) that is 27.5 Å high.", "dft": "Plane-wave PAW DFT in our DFT code, with a cutoff of 570 eV (around which the plane waves fade out), the Γ point alone, Gaussian smearing of 0.02 eV and a dipole correction. Each gas is one molecule in a box, at the same cutoff. Structures were converged on r²SCAN+rVV10's own forces, to 0.03 eV/Å unless a doubt says otherwise, by our optimiser, in which a learned potential only chooses the next point. Each energy is then a single point with a search for lower electronic states, magnetic ones included. The values in HSE06-D3(BJ), rev-vdW-DF2, RPBE and ωB97M-V are such single points on r²SCAN+rVV10's structures, and not those methods' own minima or saddles. RPBE has no dispersion term, so can put a state that dispersion binds, as it does a large adsorbed molecule, far too high.", "search": "Each changed surface was searched with the potential PET-MAD-S 1.6, learned from r²SCAN without spin, with D3(BJ) added, in 144 to 528 relaxations from random starts, short hot dynamics, ligands placed anew and hops of anions. Only forms in which every ligand is whole and bonded to the reacting atom, and no other metal atom has moved by over 1.6 Å, were counted. Those counts include a deeper search, from new starts and with more moves of anions, for the surface with 2 py on its Ag atom and the surface without its Ag atom and 1 Cl. The vacancy was also searched without the limit on moves, which gained 0.1 eV at most. Molecules' shapes and spins were searched with the learned potential OrbMol-v2. DFT relaxed the lowest one or few of each, and its own lowest is given. A lower form may exist.", "crystal": "The bulk crystal is AgCl in the space group Fm-3m, relaxed in r²SCAN+rVV10, with a 7×7×7 mesh of k-points."}, "known_errors": ["This sort of step hasn't been checked against measurements on surfaces.", "A search with twice the effort and another seed led DFT to a form of one of the changed surfaces over 0.1 eV lower in 11 of 46 repeated cases (by up to 1.33 eV). Those repeats were made without any deeper search. On halides, slabs with 1.5 to 2.1 times the atoms changed 12 cases' energies by 0.076 eV on average (2.1% of their mean size), and by at most 0.22. VASP, on the same structures and where it found the same total moments, changed 26 cases' energies by 0.035 eV on average (1.3% of their mean size), and by at most 0.18. A finer k-mesh changed 24 cases' energies by 0.007 eV on average (0.2% of their mean size), and by at most 0.08.", "With two or more ligands on the atom, one search alone can miss a far lower form. ", "Molecules and crystals passed our check of the changes between like cases, against measured or tabulated enthalpies, which include the vibrations that these energies lack. r²SCAN+rVV10's mean errors, with their shares of the enthalpies' mean size, were 0.17 eV (5%) for 19 sublimations of halides, 0.10 eV (9%) for 13 gaseous dimers and adducts, 0.31 eV (33%) for 9 gas reactions that each exchange two to four F for Cl (half of it from InF₃ alone) and 0.33 eV (35%) for 4 reactions that form gaseous acetylacetonates. In the first two groups its values mostly lie above the enthalpies. On r²SCAN+rVV10's structures the four shares were 4, 8, 50 and 52% in HSE06-D3(BJ); 11, 10, 39 and 46% in rev-vdW-DF2; 43, 42, 41 and 53% in RPBE; 4, 5, 35 and 24% in ωB97M-V.", "Energies are electronic ones, extrapolated to no smearing, with no zero-point, thermal or entropy terms and no spin–orbit coupling. They hold for this slab and coverage, and the slab's size wasn't varied for this case.", "These are differences between minima. No barrier was calculated, nor any decomposition of the ligands, and each gas is the one written molecule, though some would condense or form larger ones."], "doubts": ["Some of these results are doubtful; see the notes after them."], "values": [{"quantity": "energy to take up the last ligand", "definition": "[the surface with 1 py on its Ag atom] + pyridine → [the surface with 2 py on its Ag atom]", "eV": {"r²SCAN+rVV10": -0.76, "HSE06-D3(BJ)": -0.8, "rev-vdW-DF2": -0.78, "RPBE": -0.03, "ωB97M-V": -0.72}, "agreement": "The 4 methods with dispersion agree on the sign, and span 0.08 eV, or 11% of r²SCAN+rVV10's value."}, {"quantity": "energy for the atom to leave as its plain halide", "definition": "[the starting surface] → [the surface without its Ag atom and 1 Cl] + AgCl", "eV": {"r²SCAN+rVV10": 3.09, "HSE06-D3(BJ)": 2.92, "rev-vdW-DF2": 2.4, "RPBE": 0.99, "ωB97M-V": 3.15}, "agreement": "The 4 methods with dispersion agree on the sign, and span 0.75 eV, or 24% of r²SCAN+rVV10's value. RPBE, without dispersion, has the same sign as r²SCAN+rVV10."}], "notes": ["The potential found no form of AgCl(py)₂ that holds together. So the values that need it aren't given.", "In the search for the surface with 2 py on its Ag atom, the learned potential met a form 0.22 eV below its own lowest, in which a ligand was no longer bonded to the reacting atom, and which DFT didn't calculate. That form was passed over, so the state may be metastable.", "With 2 py, the Ag atom has moved 3.2 Å from its site, and is already partly removed."], "states": {"about": "All of these are r²SCAN+rVV10's, unless a key names another method. An atom's number is its place in the cell, and a bonded neighbour is any atom within about 1.3 times the sum of the covalent radii. A slab's gap and edges are those of the whole thin slab at its k-points, surface states and underside included, so they aren't the material's own. The dipole is the whole cell's, and is positive where its positive end is on top. Numbers differ from state to state. Positions are those of the reacting atom, its ligands and their bonded neighbours, or of the atoms around a vacancy, with the vacuum along +z.", "each": [{"state": "the starting surface", "formula": "Ag₄₈Cl₄₈", "bonded_neighbours_Å": {"Ag46": "Cl79 2.55, Cl84 2.58, Cl71 2.71, Cl83 2.85"}, "bonds_that_tie_it_to_the_surface_Å": {"Ag46": [2.55, 2.58, 2.71, 2.85]}, "bader_charges_e": {"Ag46": 0.59}, "gap_eV": {"r²SCAN+rVV10": 1.77, "HSE06-D3(BJ)": 2.72}, "band_edges_from_the_vacuum_eV": {"r²SCAN+rVV10": {"highest_filled": -6.19, "lowest_empty": -4.42}, "HSE06-D3(BJ)": {"highest_filled": -6.84, "lowest_empty": -4.13}}, "dipole_e_Å": -0.01, "positions_Å": "Ag46 6.80 3.59 14.07; Cl71 6.50 4.35 11.48; Cl79 9.25 3.05 14.49; Cl83 6.01 0.88 14.49; Cl84 4.42 4.50 14.48"}, {"state": "the surface with 1 py on its Ag atom", "formula": "Ag₄₈C₅H₅NCl₄₈", "other_starts_relaxed_by_dft_lie_higher_by_eV": [0.0, 0.0, 0.0], "bonded_neighbours_Å": {"Ag46": "N97 2.24, Cl71 2.52"}, "bonds_that_tie_it_to_the_surface_Å": {"Ag46": [2.52]}, "ligands'_bonds_to_metal_atoms_Å": ["py: N97–Ag46 2.24"], "rise_from_its_starting_place_Å": 0.1, "bader_charges_e": {"Ag46": 0.6, "N97": -1.27, "sum over the ligands": 0.12}, "gap_eV": {"r²SCAN+rVV10": 1.77, "HSE06-D3(BJ)": 2.71}, "dipole_e_Å": 0.77}, {"state": "the surface with 2 py on its Ag atom", "formula": "Ag₄₈C₁₀H₁₀N₂Cl₄₈", "other_starts_relaxed_by_dft_lie_higher_by_eV": [0.0, 0.04], "bonded_neighbours_Å": {"Ag46": "N108 2.19, N97 2.20, Cl83 2.81, Ag43 2.93"}, "bonds_that_tie_it_to_the_surface_Å": {"Ag46": [2.81]}, "ligands'_bonds_to_metal_atoms_Å": ["py: N97–Ag46 2.20", "py: N108–Ag46 2.19"], "rise_from_its_starting_place_Å": 2.3, "bader_charges_e": {"Ag46": 0.58, "N97": -1.28, "N108": -1.28, "sum over the ligands": 0.25}, "gap_eV": {"r²SCAN+rVV10": 1.75, "HSE06-D3(BJ)": 2.7}, "band_edges_from_the_vacuum_eV": {"r²SCAN+rVV10": {"highest_filled": -5.03, "lowest_empty": -3.28}, "HSE06-D3(BJ)": {"highest_filled": -5.68, "lowest_empty": -2.98}}, "dipole_e_Å": 1.16, "positions_Å": "Ag43 9.27 0.52 14.05; Ag46 7.94 1.72 16.37; Cl83 5.89 1.01 14.59; N97 7.41 3.78 16.91; C98 6.14 4.18 16.86; C99 5.74 5.46 17.23; C100 6.70 6.35 17.69; C101 8.03 5.94 17.73; C102 8.34 4.65 17.34; H103 5.42 3.47 16.48; H104 4.70 5.74 17.15; H105 6.43 7.36 17.97; H106 8.82 6.61 18.05; H107 9.36 4.29 17.34; N108 8.33 -0.31 17.08; C109 9.58 -0.79 17.19; C110 9.84 -2.14 17.41; C111 8.78 -3.02 17.51; C112 7.49 -2.53 17.41; C113 7.30 -1.17 17.19; H114 10.38 -0.08 17.08; H115 10.87 -2.47 17.46; H116 8.96 -4.08 17.65; H117 6.63 -3.18 17.47; H118 6.31 -0.75 17.07"}, {"state": "pyridine", "formula": "C₅H₅N", "bader_charges_e": {"N1": -1.24}}, {"state": "the surface without its Ag atom and 1 Cl", "formula": "Ag₄₇Cl₄₇", "other_starts_relaxed_by_dft_lie_higher_by_eV": [0.01, 0.16], "bonded_neighbours_Å": {"Cl69": "Ag24 2.60, Ag30 2.71, Ag34 2.71, Ag33 2.76, Ag32 2.86", "Cl82": "Ag39 2.48, Ag46 2.49, Ag34 2.65", "Ag34": "Cl82 2.65, Cl69 2.71, Cl58 2.76, Cl66 2.82, Cl67 2.84, Cl52 2.86", "Cl81": "Ag45 2.51, Ag33 2.61, Ag38 2.66", "Ag24": "Cl69 2.60, Cl77 2.65, Cl54 2.75, Cl60 2.76, Cl58 2.77", "Ag41": "Cl79 2.47, Cl74 2.50, Cl54 2.70", "Ag33": "Cl81 2.61, Cl68 2.69, Cl69 2.76, Cl66 2.79, Cl62 2.82", "Ag46": "Cl82 2.49, Cl72 2.54, Cl66 2.76"}, "gap_eV": {"r²SCAN+rVV10": 1.71, "HSE06-D3(BJ)": 2.66}, "dipole_e_Å": -0.06, "positions_Å": "Ag24 9.19 3.85 11.72; Ag33 3.93 4.81 11.72; Ag34 5.93 1.69 11.89; Ag41 9.21 6.26 14.03; Ag46 3.26 1.93 14.31; Cl69 6.64 4.30 11.65; Cl81 3.79 4.83 14.33; Cl82 5.59 1.06 14.45"}, {"state": "AgCl", "formula": "AgCl", "bonded_neighbours_Å": {"Ag1": "Cl2 2.28"}, "bader_charges_e": {"Ag1": 0.55, "Cl2": -0.55}}]}, "notes_on_the_results": {"doubts": ["As it relaxed in r²SCAN+rVV10, the slab sheared. Every Ag now has another at about 3.1 Å, against 3.9 in the crystal, so this may not be the real face."]}, "run_times": ["r²SCAN+rVV10 relaxation in our DFT code, with the learned potential PET-MAD choosing the steps, 15 runs (94 to 118 atoms): 35 to 502 s each on 16 vCPUs (AMD EPYC, Intel Xeon).", "r²SCAN+rVV10 single point in our DFT code, with a search for lower electronic states, 15 runs (94 to 118 atoms): 94 to 805 s each on 16 vCPUs (AMD EPYC, AMD EPYC 9755, Intel Xeon, Intel Xeon 6975P-C).", "search for low forms with the learned potential PET-MAD and D3(BJ), 7 runs (94 to 118 atoms): 1,177 to 2,882 s each on 16 vCPUs (AMD EPYC, Intel Xeon).", "search for low forms with the learned potential PET-MAD and D3(BJ) (96 atoms): 1,474 s on 32 vCPUs (AMD EPYC).", "rev-vdW-DF2 single point in our DFT code, with a search for lower electronic states, 5 runs (94 to 118 atoms): 47 to 196 s each on 16 vCPUs (AMD EPYC, AMD EPYC 9755, Intel Xeon).", "RPBE single point in our DFT code, with a search for lower electronic states, 5 runs (94 to 118 atoms): 36 to 103 s each on 16 vCPUs (AMD EPYC, Intel Xeon, Intel Xeon 6975P-C).", "HSE06-D3(BJ) single point in our DFT code, with a search for lower electronic states, 3 runs (94 to 96 atoms): 20 to 24 s each on one H200.", "ωB97M-V single point in our DFT code, with a search for lower electronic states, 3 runs (94 to 96 atoms): 50 to 63 s each on one H200.", "HSE06-D3(BJ) single point in our DFT code, with a search for lower electronic states (107 atoms): 1,123 s on 16 vCPUs (AMD EPYC 9755).", "a run of our DFT code that needed more memory (107 atoms): 1,990 s on 16 vCPUs (AMD EPYC 9755).", "ωB97M-V single point in our DFT code, with a search for lower electronic states, 2 runs (107 to 118 atoms): 58 to 65 s each on one H100.", "HSE06-D3(BJ) single point in our DFT code, with a search for lower electronic states (118 atoms): 44 s on one H100.", "search for a molecule's low forms with the learned potential OrbMol-v2, 3 runs (2 to 24 atoms): 11 to 74 s each on 8 vCPUs (AMD EPYC, Intel Xeon).", "r²SCAN+rVV10 relaxation of a molecule in our DFT code, with the learned potential OrbMol-v2 choosing the steps, 2 runs (2 to 11 atoms): 13 to 208 s each on 16 vCPUs (AMD EPYC).", "r²SCAN+rVV10 single point of a molecule in our DFT code, with a search for lower electronic states, 2 runs (2 to 11 atoms): 40 to 74 s each on 8 vCPUs (AMD EPYC).", "rev-vdW-DF2 single point of a molecule in our DFT code, with a search for lower electronic states, 2 runs (2 to 11 atoms): 26 to 30 s each on 8 vCPUs (AMD EPYC).", "RPBE single point of a molecule in our DFT code, with a search for lower electronic states, 2 runs (2 to 11 atoms): 12 to 16 s each on 8 vCPUs (AMD EPYC).", "HSE06-D3(BJ) single point of a molecule in our DFT code, with a search for lower electronic states, 2 runs (2 to 11 atoms): 25 to 37 s each on 8 vCPUs (AMD EPYC).", "ωB97M-V single point of a molecule in our DFT code, with a search for lower electronic states, 2 runs (2 to 11 atoms): 62 to 92 s each on 8 vCPUs (AMD EPYC).", "r²SCAN+rVV10 single point of the bulk crystal in our DFT code, with a search for lower electronic states (2 atoms): 4 s on 16 vCPUs (AMD EPYC).", "rev-vdW-DF2 single point of the bulk crystal in our DFT code, with a search for lower electronic states (2 atoms): 7 s on 16 vCPUs (AMD EPYC).", "RPBE single point of the bulk crystal in our DFT code, with a search for lower electronic states (2 atoms): 3 s on 16 vCPUs (AMD EPYC).", "HSE06-D3(BJ) single point of the bulk crystal in our DFT code, with a search for lower electronic states (2 atoms): 17 s on one H200.", "ωB97M-V single point of the bulk crystal in our DFT code, with a search for lower electronic states (2 atoms): 15 s on one H200."]}